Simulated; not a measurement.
{"formula": "CsPrSiO4", "space_group": "P2_1/m", "property": "orbital make-up of the electronic states", "method": {"name": "r²SCAN, with Löwdin's projections of the states", "program": "our DFT code", "known_error": "In our tests on 61 crystals, our DFT code and VASP agreed within 0.05 eV on a centre and 1 point on a share nine times in ten, but another choice of orbitals often changes a share by 10 to 60% of itself, and typically moves a centre by 0.1 eV, or by 0.3 for an early metal's d and 0.7 for a metal's p."}, "notes": ["Our DFT code projects the states on free atoms' orbitals, made orthogonal by Löwdin's method, and our own script averages over energy, so counts and shares are approximate.", "A shell's centre is the mean energy of the middle 80% of its filled states, over all its element's atoms, and its marks are the means around their 10% and 90% points. Its count includes its share of the bonds, so a formally empty shell has one too.", "What a shell has below the lowest energy that is counted, as in the 2s bands of N, O and F, is left out, so its count can be short.", "Energies are from the valence-band top, and states are counted down to −12 eV, or −17 for Cs 5p. A shell may have gaps between its marks, so its centre is a mean and needn't be a level. Weight in a distant band can pull a mark far out, and the centre too.", "The shares of the highest filled and the lowest empty state are means over any states that are degenerate with them. Those within 0.3 eV can differ, since a flatter band nearby can outweigh that state.", "The rest of the states lies in shells that aren't named, such as most elements' outer s, or in no orbital, as between the atoms. At the lowest empty state it is so large that the named shells are a poor description. Most metals' empty p shells aren't projected on, so their neighbours' counts and shares take in part of that weight.", "The empty d shell of Cs isn't projected on, so the other atoms' shares take in part of that weight.", "The d shell of Pr is wide enough to take in part of the neighbours' states, so its weight in the filled states can be too high.", "These states are calculated without spin–orbit coupling, which would split Cs 5p.", "The remaining notes are on the crystal's structure and ground state.", "Pr is calculated as trivalent, with its 4f electrons held in the core, so their moment and levels are left out. Its PAW file is pslibrary's, regenerated with an added f projector that was set by agreement with VASP.", "Pr's filled 4f level can really lie above the anions' bands, and narrow the gap greatly.", "The gap in r²SCAN is usually too narrow, unless a real 4f level lies inside it."], "structure": {"cell": {"a": 5.843, "b": 5.709, "c": 8.055, "beta": 107.15}, "sites": [["Cs", "2e", 0.2082, 0.25, 0.4323], ["Pr", "2e", 0.2689, 0.25, 0.952], ["Si", "2e", 0.7282, 0.25, 0.843], ["O", "2e", 0.898, 0.25, 0.7161], ["O", "2e", 0.9056, 0.25, 0.0436], ["O", "4f", 0.4528, 0.5248, 0.1779]], "relaxed_in": "r²SCAN", "starting_structure": "a calculated one from the Alexandria database"}, "values": {"filled_shells": {"Cs 5p": {"electrons_per_atom": 5.9, "centre_eV": -6.46, "lower_mark_eV": -6.8, "upper_mark_eV": -5.6}, "Pr 5d": {"electrons_per_atom": 1.2, "centre_eV": -2.19, "lower_mark_eV": -4.1, "upper_mark_eV": -0.6}, "Si 3p": {"electrons_per_atom": 0.9, "centre_eV": -3.21, "lower_mark_eV": -4.1, "upper_mark_eV": -2.3}, "O 2p": {"electrons_per_atom": 5.1, "centre_eV": -1.65, "lower_mark_eV": -4.0, "upper_mark_eV": -0.2}}, "shares_within_0.3_eV_of_the_valence_band_top_percent": {"O 2p": 96, "Pr 5d": 1, "the rest": 3}, "shares_within_0.3_eV_of_the_conduction_band_bottom_percent": {"Pr 5d": 60, "O 2p": 5, "Si 3p": 1, "the rest": 34}, "shares_of_the_highest_filled_state_percent": {"O 2p": 97, "Pr 5d": 1, "the rest": 2}, "shares_of_the_lowest_empty_state_percent": {"Pr 5d": 13, "O 2p": 1, "the rest": 85}}, "ground_state": {"method": "r²SCAN", "program": "our DFT code", "energy_above_hull_meV_per_atom": 15, "magnetic_order_without_4f_moments": "none"}, "notes_on_the_results": {"notes": ["The highest energy at which Cs 5p holds most of the states is −6.01 eV, and the next band begins 0.85 eV above that."]}, "run_times": {"this_property": ["Our DFT code, r²SCAN single point with density of states (14 atoms, 100 k-points, 800-point k-mesh for the density of states): 51 s on 16 vCPUs (Intel Xeon)."]}}